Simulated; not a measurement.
{"formula": "BiCrPaO6", "space_group": "P-31c", "property": "refractive index and optical absorption", "method": {"name": "r²SCAN by independent particles, moved to HSE06's gap, without excitons, local fields, phonons or spin–orbit coupling", "program": "dft", "known_error": "We have no test on magnets, and in our tests on 54 other crystals with direct gaps over 1.2 eV, it missed the refractive index measured below the gap by 3% on average."}, "notes": ["Spin–orbit coupling, which is left out, narrows the band gap by an estimated 0.05 eV, and may move the onsets by as much.", "HSE06 can hold up moments and open a false gap in a compound that is really a metal, as many with one d electron or a mixed valence are.", "The onsets share the error of HSE06's gap. In our tests on 44 magnetic insulators of 3d metals, HSE06 missed the measured gap, mostly an edge of absorption, by 0.7 eV on average, and was usually too wide.", "Coordinates of k are in the reciprocal axes of the conventional cell.", "The remaining notes are on the crystal's structure and ground state.", "Few compounds of Pa have been made, so a missing competing phase is likelier than usual.", "r²SCAN can choose the wrong magnetic order, or give one to a crystal that really has none."], "caution": "Some of these results are doubtful; see the notes after them.", "structure": {"cell": {"a": 5.447, "c": 9.673}, "sites": [["Bi", "2b", 0, 0, 0], ["Cr", "2c", "1/3", "2/3", 0.25], ["Pa", "2d", "2/3", "1/3", 0.25], ["O", "12i", 0.0336, 0.3766, 0.1397]], "relaxed_in": "r²SCAN", "starting_structure": "a calculated one from the Alexandria database"}, "values": {"refractive_index_at_long_wavelengths": 2.47, "electronic_permittivity": 6.09, "refractive_index_at_589_nm": 2.51, "refractive_index_at_589_nm_by_polarisation": {"across c": 2.49, "along c": 2.56}, "birefringence_at_long_wavelengths": 0.33, "birefringence_at_589_nm": 0.445, "abbe_number": null, "onset_of_direct_absorption_at_1_per_μm_eV": 1.69, "onset_above_band_gap_eV": 0.1, "onset_of_direct_absorption_at_10_per_μm_eV": 1.78, "direct_absorption_at_589_nm_per_μm": 0.81, "efficiency_of_an_ideal_solar_cell_0.5_μm_thick_by_direct_absorption_percent": 24.8}, "ground_state": {"method": "r²SCAN", "program": "dft", "energy_above_hull_meV_per_atom": 151, "magnetic_order": "antiferromagnetic", "kind_of_order_is_decided_in_this_method": false}, "notes_on_the_results": {"notes": ["Every transition is moved up by 1.09 eV, which makes the least direct gap 1.69 eV, as in HSE06. The band gap in HSE06 is 1.59 eV, and without phonons nothing is absorbed between the two.", "The transition across r²SCAN's least direct gap, at a point near k = (0.3, 0, 0), is weak: its Kane energy 2|p|²/m is 0.02 eV, as a mean over polarisations. No transition at that point up to 3.0 eV higher has a mean Kane energy of 1 eV. But absorption is strong just above that gap, so the transition across the least direct gap doesn't describe the edge.", "The polarisations' onsets lie close together: their spread, from where one reaches 1 per μm to where all do, is 0.01 eV.", "Up to 9 eV, the mean ε₂, smoothed by 0.1 eV, has 5 peaks, of which the lowest in energy and the most prominent are 2.0 at 1.9 eV, 3.1 at 2.6 eV, 3.2 at 3.9 eV and 7.0 at 7.3 eV.", "Light of 589 nm lies above the direct gap, so the index there is the real part of a complex one, which we haven't tested and which can change fast with the wavelength. The mean index doesn't rise from 656 nm to 486, where it is 2.79 and 2.69, so it has no Abbe number.", "Sunlight (AM1.5G) offers 25.9 mA/cm² above the band gap of 1.59 eV, of which a film 500 nm thick on a mirror, with no reflection at its front, absorbs 21.0 by direct transitions. With only the radiative loss of a perfect absorber with that gap, a film's efficiency would be 24.8%. That is as uncertain as the absorption near the edge.", "The shift exceeds the gap that it corrects, so the strength of the absorption near the edge is uncertain. Where that absorption is strong, the index is uncertain too, even at long wavelengths. In a magnet one shift for all transitions is crude, and those within an ion's own shell, which colour many such crystals, are missing. Its magnetic order, with its orbitals, has less symmetry than the given structure, and so adds to any difference between polarisations. Domains, or warmth, would average that part out. If p, d or f levels of Bi and Pa form a band edge, spin–orbit coupling mixes them, which can brighten a weak or forbidden transition, though not one that parity forbids. r²SCAN misplaces the f levels of Pa, so the transitions from or to them are unreliable.", "The order of its spins splits polarisations that the given structure makes alike, so the spread of the onsets is unsure, and the birefringence may owe something to that order.", "The remaining notes are on the crystal's structure and ground state.", "The magnetic order is undecided, since the lowest states are too close to rank with confidence.", "The gap depends on the order: in r²SCAN and on the same k-points, another state, with a net moment of 2.0 μB per formula unit, has a gap that is 0.36 eV narrower.", "A distortion to a lower symmetry strains the crystal by up to 1.4% and shifts atoms by up to 0.03 Å, which is averaged out in the structure that is given.", "Without a U, the gap in r²SCAN of a compound with moments on an open d shell can be several times too narrow."]}, "run_times": {"this_property": ["HSE06 single point with band energies (18 atoms, 32 k-points, bands at 7 k-points, spin-polarised): 8.7 min on 16 vCPUs (Intel Xeon).", "r²SCAN single point with independent-particle optics, 2 runs (18 atoms, 180 k-points, spin-polarised): 2.3 min (1 k-point for the optics, 58 empty bands) and 19 min (88 empty bands, k·p interpolation between the k-points) on 16 vCPUs (Intel Xeon).", "Together these used 8.0 vCPU-hours."]}}